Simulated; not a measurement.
{"title": "On amorphous ZrF₄, one Zr atom takes 2 Cl in exchange for the surface's halide", "sort": "ligand exchange", "process": "A model of a step in thermal atomic layer etching. Materials and reagents are varied systematically, so this pair needn't be a known or workable etch.", "surface": "amorphous ZrF₄. The reacting atom is one of the top Zr atoms, chosen for its low coordination. It starts with 6 F as neighbours, of which 1 F is terminal.", "notation": "Each energy is that of its equation's right side less the left, so it's negative where energy is released. What isn't in square brackets is a gas.", "series": [{"series": "On fluorides and fluorinated surfaces, a metal atom takes 2 Cl in exchange for the surface's halide", "what_changes": "the surface", "here": "amorphous ZrF₄"}, {"series": "On surfaces of ZrF₄, a metal atom takes 2 Cl in exchange for the surface's halide", "what_changes": "the face or the site", "here": "amorphous ZrF₄"}, {"series": "On amorphous ZrF₄, one Zr atom takes 2 of an anionic ligand in exchange for the surface's halide", "what_changes": "the ligand", "here": "Cl"}, {"series": "On amorphous ZrF₄, one Zr atom takes one Cl after another", "what_changes": "their number", "here": 2}], "method": {"slab": "The slab is the lowest of 16 melts that were quenched within about 25 ps by the learned potential PET-MAD with D3(BJ). Both its sides were relaxed in r²SCAN+rVV10 before its lowest atoms were held. For this record DFT relaxed all but the 29 held atoms of the slab's 105 (Zr₂₁F₈₄), in a periodic cell of 11.80 by 11.80 Å at 90° (1.39 nm²) that is 32.5 Å high.", "dft": "Plane-wave PAW DFT in our DFT code, with a cutoff of 570 eV (around which the plane waves fade out), the Γ point alone, Gaussian smearing of 0.02 eV and a dipole correction. Each gas is one molecule in a box, at the same cutoff. Structures were converged on r²SCAN+rVV10's own forces, to 0.03 eV/Å unless a doubt says otherwise, by our optimiser, in which a learned potential only chooses the next point. Each energy is then a single point with a search for lower electronic states, magnetic ones included. The values in HSE06-D3(BJ), rev-vdW-DF2, RPBE and ωB97M-V are such single points on r²SCAN+rVV10's structures, and not those methods' own minima or saddles. RPBE has no dispersion term, so can put a state that dispersion binds, as it does a large adsorbed molecule, far too high.", "search": "Each changed surface was searched with the potential PET-MAD-S 1.6, learned from r²SCAN without spin, with D3(BJ) added, in 144 to 480 relaxations from random starts, short hot dynamics, ligands placed anew and hops of anions. Only forms in which every ligand is whole and bonded to the reacting atom, and no other metal atom has moved by over 1.6 Å, were counted. Those counts include a deeper search, from new starts and with more moves of anions, for the surface with 2 Cl on its Zr atom and 2 F fewer and the surface without its Zr atom and 4 F. Molecules' shapes and spins were searched with the learned potential OrbMol-v2. DFT relaxed the lowest one or few of each, and its own lowest is given. A lower form may exist."}, "known_errors": ["This sort missed our check against the temperatures at which chlorosilanes and TiCl₄ begin to etch fluoride powders, which tests only an order. Over 17 cases, the energy of an atom's whole removal from one flat face in r²SCAN+rVV10 put 28 of 38 like pairs (74%) in the measured order, where the mark was 75% and chance gives 50%. Those cases rest on seven slabs, and no other ligand or sort of surface was tested.", "Those repeats were made without any deeper search. On halides, slabs with 1.5 to 2.1 times the atoms changed 12 cases' energies by 0.076 eV on average (2.1% of their mean size), and by at most 0.22. VASP, on the same structures and where it found the same total moments, changed 26 cases' energies by 0.035 eV on average (1.3% of their mean size), and by at most 0.18. A finer k-mesh changed 24 cases' energies by 0.007 eV on average (0.2% of their mean size), and by at most 0.08.", "With two or more ligands on the atom, one search alone can miss a far lower form. ", "Molecules and crystals passed our check of the changes between like cases, against measured or tabulated enthalpies, which include the vibrations that these energies lack. r²SCAN+rVV10's mean errors, with their shares of the enthalpies' mean size, were 0.17 eV (5%) for 19 sublimations of halides, 0.10 eV (9%) for 13 gaseous dimers and adducts, 0.31 eV (33%) for 9 gas reactions that each exchange two to four F for Cl (half of it from InF₃ alone) and 0.33 eV (35%) for 4 reactions that form gaseous acetylacetonates. In the first two groups its values mostly lie above the enthalpies. On r²SCAN+rVV10's structures the four shares were 4, 8, 50 and 52% in HSE06-D3(BJ); 11, 10, 39 and 46% in rev-vdW-DF2; 43, 42, 41 and 53% in RPBE; 4, 5, 35 and 24% in ωB97M-V.", "Energies are electronic ones, extrapolated to no smearing, with no zero-point, thermal or entropy terms and no spin–orbit coupling. They hold for this slab and coverage, and the slab's size wasn't varied for this case.", "These are differences between minima. No barrier was calculated, nor any decomposition of the ligands, and each gas is the one written molecule, though some would condense or form larger ones."], "doubts": ["An amorphous surface has many unlike sites, and this is one site of one small model."], "values": [{"quantity": "energy to take up the last ligand from its acid", "definition": "[the surface with 1 Cl on its Zr atom and 1 F fewer] + HCl → [the surface with 2 Cl on its Zr atom and 2 F fewer] + HF", "eV": {"r²SCAN+rVV10": 0.62, "HSE06-D3(BJ)": 0.44, "rev-vdW-DF2": 0.57, "RPBE": 0.65, "ωB97M-V": 0.63}, "agreement": "The 4 methods with dispersion agree on the sign, and span 0.19 eV, or 31% of r²SCAN+rVV10's value. RPBE, without dispersion, has the same sign as r²SCAN+rVV10."}, {"quantity": "energy for the atom to leave with its ligands", "definition": "[the surface with 2 Cl on its Zr atom and 2 F fewer] → [the surface without its Zr atom and 4 F] + ZrF₂Cl₂", "eV": {"r²SCAN+rVV10": 2.49, "HSE06-D3(BJ)": 2.4, "rev-vdW-DF2": 2.0, "ωB97M-V": 2.5}}, {"quantity": "energy for the atom to leave as its plain halide", "definition": "[the starting surface] → [the surface without its Zr atom and 4 F] + ZrF₄", "eV": {"r²SCAN+rVV10": 2.97, "HSE06-D3(BJ)": 2.73, "rev-vdW-DF2": 2.39, "ωB97M-V": 2.97}}, {"quantity": "energy of the whole removal from this site", "definition": "[the starting surface] + 2 HCl → [the surface without its Zr atom and 4 F] + ZrF₂Cl₂ + 2 HF", "eV": {"r²SCAN+rVV10": 3.37, "HSE06-D3(BJ)": 3.02, "rev-vdW-DF2": 2.85, "ωB97M-V": 3.41}}, {"quantity": "energy to take up the last ligand from another reagent", "definition": "[the surface with 1 Cl on its Zr atom and 1 F fewer] + SiCl₄ → [the surface with 2 Cl on its Zr atom and 2 F fewer] + SiFCl₃", "eV": {"r²SCAN+rVV10": 0.08, "HSE06-D3(BJ)": 0.0, "rev-vdW-DF2": 0.09, "RPBE": 0.19, "ωB97M-V": 0.1}, "agreement": "The 4 methods with dispersion span 0.10 eV. RPBE, without dispersion, has the same sign as r²SCAN+rVV10."}, {"quantity": "energy of the whole removal from this site by that reagent", "definition": "[the starting surface] + 2 SiCl₄ → [the surface without its Zr atom and 4 F] + ZrF₂Cl₂ + 2 SiFCl₃", "eV": {"r²SCAN+rVV10": 2.28, "HSE06-D3(BJ)": 2.16, "rev-vdW-DF2": 1.89, "ωB97M-V": 2.37}}], "notes": ["In the search for the surface with 2 Cl on its Zr atom and 2 F fewer, the learned potential met a form 0.23 eV below its own lowest, in which a ligand was no longer bonded to the reacting atom, and which DFT didn't calculate. That form was passed over, so the state may be metastable."], "states": {"about": "All of these are r²SCAN+rVV10's, unless a key names another method. An atom's number is its place in the cell, and a bonded neighbour is any atom within about 1.3 times the sum of the covalent radii. A slab's gap and edges are those of the whole thin slab at its k-points, surface states and underside included, so they aren't the material's own. Where a molecule has no bound empty level, its LUMO is a state of its box. The dipole is the whole cell's, and is positive where its positive end is on top. Numbers differ from state to state. Positions are those of the reacting atom, its ligands and their bonded neighbours, or of the atoms around a vacancy, with the vacuum along +z.", "each": [{"state": "the starting surface", "formula": "Zr₂₁F₈₄", "bonded_neighbours_Å": {"Zr91": "F26 1.87, F61 2.02, F31 2.03, F56 2.04, F35 2.05, F71 2.12"}, "bonds_that_tie_it_to_the_surface_Å": {"Zr91": [2.02, 2.03, 2.04, 2.05, 2.12]}, "bader_charges_e": {"Zr91": 2.89}, "gap_eV": {"r²SCAN+rVV10": 5.57, "HSE06-D3(BJ)": 7.06}, "band_edges_from_the_vacuum_eV": {"r²SCAN+rVV10": {"highest_filled": -10.66, "lowest_empty": -5.09}, "HSE06-D3(BJ)": {"highest_filled": -11.84, "lowest_empty": -4.78}}, "dipole_e_Å": -0.31, "positions_Å": "F26 0.28 5.49 17.56; F31 -1.58 5.10 15.17; F35 2.39 5.20 15.39; F56 0.40 7.38 15.39; F61 0.55 3.36 15.47; F71 0.56 5.50 13.59; Zr91 0.37 5.36 15.69"}, {"state": "the surface with 1 Cl on its Zr atom and 1 F fewer", "formula": "Zr₂₁ClF₈₃", "other_starts_relaxed_by_dft_lie_higher_by_eV": [0.0, 0.18, 0.35], "bonded_neighbours_Å": {"Zr90": "F60 2.02, F30 2.03, F55 2.04, F34 2.05, F70 2.11, Cl105 2.32"}, "bonds_that_tie_it_to_the_surface_Å": {"Zr90": [2.02, 2.03, 2.04, 2.05, 2.11]}, "ligands'_bonds_to_metal_atoms_Å": ["Cl: Cl105–Zr90 2.32"], "rise_from_its_starting_place_Å": 0.0, "bader_charges_e": {"Zr90": 2.79, "Cl105": -0.57}, "gap_eV": {"r²SCAN+rVV10": 4.57, "HSE06-D3(BJ)": 5.57}, "dipole_e_Å": -0.26}, {"state": "the surface with 2 Cl on its Zr atom and 2 F fewer", "formula": "Zr₂₁Cl₂F₈₂", "other_starts_relaxed_by_dft_lie_higher_by_eV": [0.07, 0.12, 0.12], "bonded_neighbours_Å": {"Zr89": "F29 2.05, F26 2.05, F69 2.12, F54 2.27, F59 2.29, Cl104 2.34, Cl105 2.49"}, "bonds_that_tie_it_to_the_surface_Å": {"Zr89": [2.05, 2.05, 2.12, 2.27, 2.29]}, "ligands'_bonds_to_metal_atoms_Å": ["Cl: Cl104–Zr89 2.34", "Cl: Cl105–Zr89 2.49, Cl105–Zr103 2.72"], "rise_from_its_starting_place_Å": -0.09, "bader_charges_e": {"Zr89": 2.72, "Cl104": -0.56, "Cl105": -0.6, "sum over the ligands": -1.15}, "gap_eV": {"r²SCAN+rVV10": 3.41, "HSE06-D3(BJ)": 4.4}, "band_edges_from_the_vacuum_eV": {"r²SCAN+rVV10": {"highest_filled": -8.63, "lowest_empty": -5.22}, "HSE06-D3(BJ)": {"highest_filled": -9.3, "lowest_empty": -4.9}}, "dipole_e_Å": -0.43, "positions_Å": "F26 2.52 5.26 15.33; F29 -1.48 4.84 15.09; F54 0.47 7.34 15.20; F59 0.79 3.29 14.24; F69 0.59 5.62 13.55; Zr89 0.49 5.10 15.60; Zr103 1.46 1.41 14.91; Cl104 0.06 6.05 17.70; Cl105 0.69 3.03 16.96"}, {"state": "HCl", "formula": "HCl", "bonded_neighbours_Å": {"H1": "Cl2 1.28"}, "bader_charges_e": {"H1": 0.29, "Cl2": -0.29}}, {"state": "HF", "formula": "HF", "bonded_neighbours_Å": {"H1": "F2 0.92"}, "bader_charges_e": {"H1": 0.72, "F2": -0.72}}, {"state": "the surface without its Zr atom and 4 F", "formula": "Zr₂₀F₈₀", "other_starts_relaxed_by_dft_lie_higher_by_eV": [0.04, 0.15, 0.18, 0.2], "bonded_neighbours_Å": {"F26": "Zr81 1.88", "F67": "Zr86 2.07, Zr82 2.27", "Zr81": "F26 1.88, F5 2.03, F22 2.06, F23 2.13, F55 2.13, F24 2.14, F15 2.39", "Zr82": "8 F at 1.87 to 2.27", "Zr86": "8 F at 2.04 to 2.71", "F34": "Zr90 1.88", "Zr100": "F20 1.88, F30 1.91, F47 2.07, F39 2.08, F45 2.10, F68 2.21", "Zr91": "F40 1.86, F33 2.06, F15 2.08, F19 2.12, F18 2.14, F1 2.26, F58 2.27"}, "gap_eV": {"r²SCAN+rVV10": 5.75, "HSE06-D3(BJ)": 7.24}, "dipole_e_Å": -0.05, "positions_Å": "F26 10.08 4.78 15.34; F34 16.35 15.96 15.55; F67 12.20 6.80 13.77; Zr81 9.21 3.91 13.92; Zr82 11.97 9.03 14.14; Zr86 11.76 6.28 11.81; Zr91 7.92 8.02 14.15; Zr100 13.15 12.91 14.83"}, {"state": "ZrF₂Cl₂", "formula": "ZrCl₂F₂", "bonded_neighbours_Å": {"Zr1": "F2 1.88, F3 1.88, Cl5 2.34, Cl4 2.34"}, "bader_charges_e": {"Zr1": 2.57, "F2": -0.67, "F3": -0.67, "Cl4": -0.61, "Cl5": -0.61}, "homo_lumo_gap_eV": {"r²SCAN+rVV10": 5.82, "HSE06-D3(BJ)": 6.76}, "positions_Å": "Zr1 8.02 7.86 7.96; F2 9.40 6.74 7.32; F3 6.59 6.77 8.53; Cl4 8.82 9.12 9.76; Cl5 7.30 9.26 6.23"}, {"state": "ZrF₄", "formula": "ZrF₄", "bonded_neighbours_Å": {"Zr1": "F5 1.90, F3 1.90, F2 1.90, F4 1.90"}, "bader_charges_e": {"Zr1": 2.75, "F5": -0.69}}, {"state": "SiCl₄", "formula": "SiCl₄", "bonded_neighbours_Å": {"Si1": "Cl3 2.02, Cl2 2.02, Cl5 2.02, Cl4 2.02"}, "bader_charges_e": {"Si1": 3.03, "Cl5": -0.76}}, {"state": "SiFCl₃", "formula": "SiCl₃F", "bonded_neighbours_Å": {"Si1": "F2 1.57, Cl3 2.01, Cl4 2.01, Cl5 2.01"}, "bader_charges_e": {"Si1": 3.14, "F2": -0.86, "Cl5": -0.76}}]}, "run_times": ["r²SCAN+rVV10 relaxation in our DFT code, with the learned potential PET-MAD choosing the steps, 19 runs (100 to 105 atoms): 57 to 453 s each on 16 vCPUs (AMD EPYC, Intel Xeon).", "r²SCAN+rVV10 single point in our DFT code, with a search for lower electronic states, 19 runs (100 to 105 atoms): 83 to 688 s each on 16 vCPUs (AMD EPYC, Intel Xeon).", "search for low forms with the learned potential PET-MAD and D3(BJ), 8 runs (100 to 105 atoms): 973 to 4,433 s each on 16 vCPUs (AMD EPYC, Intel Xeon).", "rev-vdW-DF2 single point in our DFT code, with a search for lower electronic states, 5 runs (100 to 105 atoms): 54 to 153 s each on 16 vCPUs (AMD EPYC, Intel Xeon).", "RPBE single point in our DFT code, with a search for lower electronic states, 5 runs (100 to 105 atoms): 38 to 93 s each on 16 vCPUs (AMD EPYC, Intel Xeon).", "HSE06-D3(BJ) single point in our DFT code, with a search for lower electronic states, 5 runs (100 to 105 atoms): 17 to 21 s each on one H100.", "ωB97M-V single point in our DFT code, with a search for lower electronic states, 5 runs (100 to 105 atoms): 43 to 83 s each on one H100.", "search for a molecule's low forms with the learned potential OrbMol-v2, 6 runs (2 to 5 atoms): 9 to 18 s each on 8 vCPUs (AMD EPYC, Intel Xeon).", "r²SCAN+rVV10 relaxation of a molecule in our DFT code, with the learned potential OrbMol-v2 choosing the steps, 6 runs (2 to 5 atoms): 12 to 17 s each on 16 vCPUs (AMD EPYC).", "r²SCAN+rVV10 single point of a molecule in our DFT code, with a search for lower electronic states, 6 runs (2 to 5 atoms): 31 to 46 s each on 8 vCPUs (AMD EPYC).", "rev-vdW-DF2 single point of a molecule in our DFT code, with a search for lower electronic states, 6 runs (2 to 5 atoms): 18 to 26 s each on 8 vCPUs (AMD EPYC).", "RPBE single point of a molecule in our DFT code, with a search for lower electronic states, 6 runs (2 to 5 atoms): 9 to 12 s each on 8 vCPUs (AMD EPYC).", "HSE06-D3(BJ) single point of a molecule in our DFT code, with a search for lower electronic states, 4 runs (2 to 5 atoms): 17 to 28 s each on 8 vCPUs (AMD EPYC).", "ωB97M-V single point of a molecule in our DFT code, with a search for lower electronic states, 4 runs (2 to 5 atoms): 60 to 99 s each on 8 vCPUs (AMD EPYC).", "HSE06-D3(BJ) single point of a molecule in our DFT code, with a search for lower electronic states, 2 runs (5 atoms): 12 s each on one H200.", "ωB97M-V single point of a molecule in our DFT code, with a search for lower electronic states (5 atoms): 14 s on one H100.", "ωB97M-V single point of a molecule in our DFT code, with a search for lower electronic states (5 atoms): 14 s on one H200."]}